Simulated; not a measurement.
{"formula": "C5H11NO5", "space_group": "Cc", "property": "spin–orbit splittings at the band edges", "method": {"name": "r²SCAN with spin–orbit coupling", "program": "dft", "known_error": "In our tests on 11 semiconductors with no atom heavier than tellurium, r²SCAN's split-off energies were typically 5% under the measured ones (in Carrier and Wei, arXiv:cond-mat/0403409), while its gaps are usually too narrow, and its spin splittings have had only one test against measurement (Sakano et al., arXiv:1205.3005)."}, "notes": ["The bands, and so the gap, were made self-consistent with spin–orbit coupling, with no atom moved.", "Coordinates of k are in the reciprocal axes of the conventional cell.", "The remaining notes are on the crystal's structure and ground state.", "In a crystal of molecules, the gap in r²SCAN+rVV10 was typically 35 to 45% narrower than by G₀W₀ in our tests."], "structure": {"cell": {"a": 9.204, "b": 10.553, "c": 7.815, "beta": 112.62}, "sites": [["C", "4a", 0, 0.035, 0], ["C", "4a", 0.0672, 0.2638, 0.0188], ["C", "4a", 0.0754, 0.3165, 0.2043], ["C", "4a", 0.1219, 0.3121, 0.7374], ["C", "4a", 0.16, 0.3463, 0.9374], ["H", "4a", 0.051, 0.0594, 0.5163], ["H", "4a", 0.1275, 0.4457, 0.9404], ["H", "4a", 0.1924, 0.1095, 0.9633], ["H", "4a", 0.2022, 0.117, 0.1805], ["H", "4a", 0.193, 0.323, 0.5374], ["H", "4a", 0.2864, 0.338, 1.0165], ["H", "4a", 0.3685, 0.0292, 0.4848], ["H", "4a", 0.3737, 0.056, 0.8237], ["H", "4a", 0.4172, 0.4507, 0.3582], ["H", "4a", 0.4406, 0.4521, 0.5952], ["H", "4a", 0.4442, 0.2392, 0.4236], ["O", "4a", 0.007, 0.2489, 0.647], ["O", "4a", 0.1725, 0.2667, 0.3489], ["O", "4a", 0.2233, 0.3562, 0.6706], ["O", "4a", 0.3006, 0.014, 0.8696], ["O", "4a", 0.4861, 0.0916, 0.6955], ["N", "4a", 0.1272, 0.1307, 0.0434]], "relaxed_in": "r²SCAN+rVV10", "starting_structure": "a measured one from the Crystallography Open Database"}, "values": {"r²SCAN_gap_without_the_coupling_eV": 5.62, "r²SCAN_gap_with_the_coupling_eV": 5.62, "valence_top_at": "zone-boundary point k = (0.5, 0.5, −0.5)", "conduction_bottom_at": "near k = (0.33, 0, −0.17)", "valence_spin_splitting_meV": 0, "valence_spin_splitting_coefficient_α_eV_Å": "under 0.05", "conduction_spin_splitting_meV": 1}, "ground_state": {"method": "r²SCAN+rVV10", "program": "dft", "energy_above_hull_meV_per_atom": 112, "magnetic_order": "none"}, "notes_on_the_results": {"notes": ["Without the coupling, neither edge is a threefold level that lies clear of the other bands, so no split-off energy is given.", "Spins at the valence edge: the band's two branches lie within 1 meV of each other. Near the zone-boundary point k = (0.5, 0.5, −0.5) they have no splitting that is linear in k, or one with a coefficient under 0.05 eV Å. The fit gives about 0.005, which is too small to be resolved here.", "Spins at the conduction edge: the band's two branches lie within 1 meV of each other. The edge is a valley away from the k-points at which time reversal makes them meet, so it has no linear coefficient."]}, "run_times": {"this_property": ["r²SCAN single point, 2 runs (44 atoms): 7 s (36 k-points) and 13 s (120 k-points) on 16 vCPUs (AMD EPYC).", "r²SCAN single point with band energies, 3 runs (44 atoms, 36 k-points): from 9 s (bands at 26 k-points) to 19 s (bands at 60 k-points) on 16 vCPUs (AMD EPYC), summing to 47 s.", "r²SCAN+SOC single point with band energies (44 atoms, 36 k-points, with a search for the band edges over many further k-points): 44 s on 16 vCPUs (AMD EPYC).", "Together these used 30 vCPU-minutes."]}}